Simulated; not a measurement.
{"formula": "Cs3Na2I3Cl2", "space_group": "I4/mmm", "property": "electric field gradients and quadrupole couplings", "method": {"name": "r²SCAN+rVV10", "program": "dft", "known_error": "In our tests on 74 crystals, 83 quadrupole couplings of various elements lay typically 10% from the measured ones, and within 25% four times in five, though small ones can be far off."}, "notes": ["The gradients are for atoms at rest. Vzz is the tensor's principal value of largest size. A coupling is the size of eQVzz/h, for the isotope's tabulated quadrupole moment Q (Stone, IAEA, INDC(NDS)-0833, 2021). A site's number counts its element's sites in the structure's order.", "Spin–orbit coupling is left out, which can move the gradients at and beside I. In our tests it moved some heavy elements' by next to nothing, and Bi's in Bi₂Se₃ by over half.", "The remaining notes are on the crystal's structure and ground state.", "The gap of a halide in r²SCAN+rVV10 is typically 25 to 35% too narrow, by our tests.", "With spin–orbit coupling a gap in r²SCAN+rVV10 is usually too narrow, so it needn't be nearer the real one than the gap without."], "structure": {"cell": {"a": 5.348, "c": 29.375}, "sites": [["Cs", "2a", 0, 0, 0], ["Cs", "4e", 0, 0, 0.3614], ["Na", "4e", 0, 0, 0.2284], ["I", "2b", 0, 0, 0.5], ["I", "4e", 0, 0, 0.1259], ["Cl", "4d", 0, 0.5, 0.25]], "relaxed_in": "r²SCAN+rVV10", "starting_structure": "a calculated one from the Alexandria database"}, "values": {"sites": {"Cs1": {"Vzz_1e21_V_per_m2": 0.33, "asymmetry": 0.0, "isotope": "133Cs", "quadrupole_coupling_size_MHz": 0.028, "highest_NQR_line_MHz": 0.006}, "Cs2": {"Vzz_1e21_V_per_m2": 6.41, "asymmetry": 0.0, "isotope": "133Cs", "quadrupole_coupling_size_MHz": 0.531, "highest_NQR_line_MHz": 0.114}, "Na": {"Vzz_1e21_V_per_m2": 0.71, "asymmetry": 0.0, "isotope": "23Na", "quadrupole_coupling_size_MHz": 1.77, "highest_NQR_line_MHz": 0.887}, "I1": {"Vzz_1e21_V_per_m2": 4.54, "asymmetry": 0.0, "isotope": "127I", "quadrupole_coupling_size_MHz": 75.5, "highest_NQR_line_MHz": 22.6}, "I2": {"Vzz_1e21_V_per_m2": 1.24, "asymmetry": 0.0, "isotope": "127I", "quadrupole_coupling_size_MHz": 20.7, "highest_NQR_line_MHz": 6.21}, "Cl": {"Vzz_1e21_V_per_m2": -0.69, "asymmetry": 0.0, "Vzz_axis": "along c", "isotope": "35Cl", "quadrupole_coupling_size_MHz": 1.36, "highest_NQR_line_MHz": 0.682}}}, "ground_state": {"method": "r²SCAN+rVV10", "program": "dft", "energy_above_hull_meV_per_atom": 70, "magnetic_order": "none"}, "notes_on_the_results": {"notes": ["By Löwdin's projections, Cl's p orbital along the axis of Vzz holds 1.92 electrons, and the two across it 1.91 each on average. These counts move charge from anions to cations, so they compare only between sites with like neighbours, and to about 0.03 electron. In our tests an imbalance of under 0.2 electron followed the gradient poorly."]}, "run_times": {"this_property": ["r²SCAN+rVV10 single point with electric field gradients (10 atoms, 100 k-points): 9 s on 4 vCPUs (AMD EPYC).", "r²SCAN+rVV10 single point (10 atoms, 100 k-points): 11 s on 4 vCPUs (AMD EPYC).", "Together these used 80 vCPU-seconds."]}}